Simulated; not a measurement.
{"material": "amorphous SiO₂/largely crystalline HfO₂ with an oxide layer of 50% Nd and 50% P", "family": "dipole layers between amorphous silica and largely crystalline hafnia", "design": {"dopant": "Nd", "codopant": "P", "share": 50}, "added_cations_1e14_per_cm2": {"Nd": 3.63, "P": 3.63}, "method": "Learned potentials made this structure. NEP89 quenched the two films, and PET-MAD relaxed them, and then, with every mass set to 25 u, melted the middle of the stack at 5000 K, held it at 3200 K for 4.5 ps, cooled it to 1400 K in 9 ps and then to 100 K, and relaxed it. r²SCAN in our DFT code at 500 eV (PAW, Γ point, dipole correction) then relaxed it for up to 12 steps, towards 0.12 eV/Å. Atoms tagged 0 stayed where the potentials put them, and those tagged 2 moved as one body. The undoped stacks' and crystalline oxides' values were calculated beforehand in our DFT code, with the same PAW files. A threshold shift is the vacuum step of a blank, which is the same stack with a layer of HfO₂, less this stack's. The learned potential is poor for open 4f shells, so it melted La in place of Nd, and only the DFT relaxation tells the two apart. There Nd is trivalent, with its 4f electrons held in the core, so their levels are left out of the gap. In trials with P alone, no chain of bonds joined the silica to the hafnia in 3 of 16 cells. The shift of such a cell is that of two separate faces with the oxide between them, and not of a bonded gate stack.", "check_against_measurements": "This method missed its check: for six elements, differences between mean shifts were 0.32 V off, where 0.25 was allowed and predicting no change gives 0.44. That supports a large change's direction, and not its size. The other quantities are unchecked. No measured shift was compared for Nd. No measured shift was compared for P.", "limits": "There is no silicon channel, gate metal or fixed charge, and the layer was put at the interface by hand. The potentials have no explicit long-range electrostatics. PET-MAD's energies favour large dipoles more than r²SCAN's do, so it probably exaggerates differences between layers. The slab's free faces can set its gap. The melt's height is fixed by an assumed volume for each oxide, which the added thickness mostly repeats.", "note": "This is one small glass. Its step scatters from glass to glass by 0.6 to 1.2 V, depending on the layer, so only the mean of many is a prediction. A state's shares are as our DFT code divides it among the atoms, and another division would give other shares.", "caution": "Some of these results are doubtful; see the notes after them.", "zero_of_the_shifts": "The blank only adds HfO₂ to HfO₂, which should shift nothing, yet its vacuum step lies 0.26 ± 0.05 V from that of the stack with no layer, for an unknown cause. So the zero of these shifts is unsure by about that much, and those from the blank were mostly more negative than the measured ones.", "threshold_shift_of_all_cells_V": {"mean": -0.519, "standard_error": 0.081, "cells": 128, "mean_from_the_stack_with_no_layer": -0.254}, "r2SCAN": {"vacuum_step_hafnia_less_silica_eV": -1.157, "slab_gap_eV": 4.382, "highest_filled_state_shares": {"Si": 0.0, "O": 0.95, "Hf": 0.05, "P": 0.0, "Nd": 0.0}, "lowest_empty_state_shares": {"Si": 0.0, "O": 0.45, "Hf": 0.41, "P": 0.0, "Nd": 0.14}, "threshold_shift_V": -0.818, "largest_force_left_eV_per_angstrom": 0.254, "dopants": {"Nd": {"effective_coordination_number": 5.36, "oxygen_bond_angstrom": 2.397, "share_of_its_oxygens_on_Si": 0.3, "share_of_its_oxygens_on_Hf": 0.5}, "P": {"effective_coordination_number": 3.97, "oxygen_bond_angstrom": 1.535, "share_of_its_oxygens_on_Si": 0.25, "share_of_its_oxygens_on_Hf": 0.5}}, "Si_O_Si_bridges": 44, "oxygens_on_one_Si": 8, "O_O_bonds": 0}, "structure_from_the_learned_potentials": {"cell_angstrom": [10.5, 10.5, 30.0], "elements": "Si Si O O O Si O Si Si O O Si O O Si O O O O O O Si O O Si Si Si Si O O O Si O O O O Si O Si O O O O O Si O O O Si O O Si O Si O O Si O O O Si O Si O O O O O Si O Si O O O O Hf O Hf O Hf O O Hf O Hf Hf O O Hf O O O Hf O Hf O Hf O O O Hf O Hf O Hf Hf O Hf O O O O O O O O O O O O Hf O O O O Hf Hf O O Hf O O O Hf Hf Hf O Hf O O Hf O O O O P O O P P O O O P Nd O O O Nd O O O O O O Nd Nd O", "tags": "011011000100011110110110101111011001110111111100100100111010000011000100212111112222122221121212211111221112212111212121221212121222212221112211111111111111111111111111", "positions_angstrom": [[5.265, 9.789, 6.255], [7.775, 5.532, 9.344], [2.855, 4.092, 12.471], [4.364, 3.748, 6.66], [0.074, 4.043, 11.565], [2.401, 3.64, 13.954], [2.082, 4.79, 7.31], [4.171, 7.804, 8.268], [0.012, 1.104, 6.982], [3.135, 9.116, 11.736], [4.382, 6.175, 7.988], [0.307, 8.926, 5.99], [2.952, 1.602, 7.465], [10.131, 0.644, 12.911], [8.879, 7.423, 10.914], [1.478, 2.595, 17.832], [7.17, 7.015, 14.488], [5.263, 8.869, 7.632], [1.147, 2.591, 13.953], [8.715, 7.847, 12.469], [6.665, 4.502, 8.78], [4.257, 7.946, 11.446], [1.775, 2.916, 9.212], [0.81, 10.486, 6.094], [1.092, 1.047, 13.475], [8.231, 9.89, 6.227], [3.274, 5.041, 11.227], [8.459, 6.671, 13.6], [5.64, 1.381, 15.315], [2.178, 0.942, 12.315], [0.596, 0.721, 8.48], [8.977, 4.072, 11.9], [2.258, 4.687, 15.117], [3.448, 6.298, 5.619], [4.139, 8.991, 5.329], [7.481, 6.688, 10.465], [3.25, 0.181, 11.412], [8.428, 4.398, 10.4], [2.056, 1.378, 8.798], [4.444, 4.311, 10.347], [9.203, 8.524, 9.794], [8.655, 6.806, 16.679], [8.446, 5.237, 12.889], [7.284, 0.642, 12.34], [0.39, 5.031, 10.299], [4.744, 0.774, 11.762], [1.498, 8.148, 5.199], [10.365, 4.466, 8.787], [8.624, 1.192, 13.223], [6.758, 9.815, 5.568], [2.825, 8.132, 7.41], [5.684, 3.528, 9.65], [8.307, 6.558, 8.08], [2.994, 7.885, 5.802], [4.296, 7.992, 9.827], [2.892, 0.528, 9.874], [6.059, 1.677, 11.975], [8.932, 0.849, 6.619], [10.148, 6.421, 10.683], [9.318, 9.075, 5.301], [3.603, 5.219, 6.88], [0.397, 2.699, 6.871], [4.455, 2.186, 7.266], [5.073, 0.924, 6.429], [6.45, 2.684, 10.807], [1.98, 5.331, 10.283], [5.297, 2.321, 8.665], [10.45, 8.149, 7.409], [1.056, 3.74, 7.98], [5.575, 8.334, 12.226], [9.045, 8.014, 8.238], [8.076, 9.159, 7.66], [2.094, 5.697, 24.741], [5.441, 1.648, 20.731], [9.09, 5.697, 24.738], [9.304, 7.236, 18.615], [9.094, 4.54, 21.137], [5.941, 3.203, 19.534], [0.526, 7.044, 16.819], [7.284, 0.502, 20.701], [9.083, 2.887, 24.797], [2.089, 0.446, 24.747], [0.341, 1.738, 24.375], [0.345, 0.485, 22.792], [9.142, 3.46, 18.993], [9.097, 9.576, 23.278], [9.095, 0.448, 24.749], [0.34, 3.211, 22.989], [3.842, 6.986, 24.373], [4.269, 10.058, 18.871], [7.39, 4.615, 18.985], [5.592, 8.136, 24.8], [7.337, 5.884, 20.684], [5.588, 0.446, 24.734], [3.902, 5.724, 20.347], [7.35, 0.479, 22.791], [2.093, 4.324, 23.27], [8.975, 7.031, 20.614], [2.175, 4.879, 21.142], [2.313, 5.512, 18.643], [5.1, 0.428, 17.22], [5.626, 6.978, 20.832], [9.088, 4.322, 23.272], [7.328, 5.733, 22.791], [0.374, 5.617, 20.622], [3.799, 0.421, 20.671], [3.674, 2.632, 14.479], [5.585, 4.326, 23.274], [2.094, 2.889, 24.798], [10.041, 5.297, 18.775], [2.092, 8.139, 24.799], [2.717, 1.978, 19.939], [0.786, 7.514, 19.796], [5.586, 9.66, 21.138], [7.347, 8.457, 22.988], [6.926, 10.166, 18.924], [5.587, 5.694, 24.752], [9.026, 9.927, 21.122], [3.83, 0.477, 22.786], [4.735, 4.714, 18.814], [5.593, 9.568, 23.27], [5.585, 2.887, 24.798], [3.817, 7.536, 19.243], [3.843, 8.453, 22.98], [6.296, 9.524, 16.478], [3.837, 1.737, 24.367], [2.576, 7.207, 17.652], [3.839, 3.201, 22.973], [5.6, 4.468, 21.14], [7.341, 6.986, 24.375], [0.345, 8.457, 22.978], [0.347, 5.734, 22.786], [7.335, 3.207, 22.979], [0.292, 9.467, 20.281], [0.345, 6.99, 24.369], [2.094, 9.575, 23.272], [3.846, 5.73, 22.789], [5.648, 8.491, 19.459], [2.167, 9.744, 21.11], [7.141, 7.252, 18.744], [7.338, 1.74, 24.369], [9.097, 8.137, 24.801], [5.289, 2.266, 17.897], [8.966, 2.358, 17.444], [0.352, 2.87, 20.027], [1.342, 2.014, 19.217], [8.613, 2.731, 12.702], [4.085, 6.49, 16.651], [5.221, 2.685, 14.671], [2.757, 10.046, 15.54], [3.874, 9.619, 14.616], [9.859, 6.615, 14.523], [3.761, 6.449, 11.84], [9.872, 7.4, 15.867], [6.325, 6.031, 16.609], [9.661, 8.861, 15.609], [9.708, 9.15, 18.537], [1.5, 0.06, 14.738], [8.664, 0.172, 16.952], [0.78, 0.582, 19.141], [3.242, 0.71, 16.445], [5.562, 3.938, 15.458], [8.226, 0.707, 14.68], [2.314, 8.944, 16.49], [7.808, 2.247, 19.971], [6.254, 9.362, 14.082], [3.219, 3.933, 17.082], [5.827, 2.72, 13.242]]}, "structure_after_r2SCAN": {"cell_angstrom": [10.5, 10.5, 30.0], "elements": "Si Si O O O Si O Si Si O O Si O O Si O O O O O O Si O O Si Si Si Si O O O Si O O O O Si O Si O O O O O Si O O O Si O O Si O Si O O Si O O O Si O Si O O O O O Si O Si O O O O Hf O Hf O Hf O O Hf O Hf Hf O O Hf O O O Hf O Hf O Hf O O O Hf O Hf O Hf Hf O Hf O O O O O O O O O O O O Hf O O O O Hf Hf O O Hf O O O Hf Hf Hf O Hf O O Hf O O O O P O O P P O O O P Nd O O O Nd O O O O O O Nd Nd O", "tags": "011011000100011110110110101111011001110111111100100100111010000011000100212111112222122221121212211111221112212111212121221212121222212221112211111111111111111111111111", "positions_angstrom": [[5.265, 9.789, 6.255], [7.762, 5.543, 9.351], [2.892, 4.085, 12.479], [4.364, 3.748, 6.66], [0.051, 4.069, 11.578], [2.388, 3.673, 13.965], [2.082, 4.79, 7.31], [4.171, 7.804, 8.268], [0.012, 1.104, 6.982], [3.126, 9.132, 11.703], [4.382, 6.175, 7.988], [0.307, 8.926, 5.99], [2.952, 1.602, 7.465], [10.064, 0.703, 12.925], [8.868, 7.45, 10.898], [1.67, 2.441, 17.848], [7.07, 7.124, 14.409], [5.263, 8.869, 7.632], [1.168, 2.584, 13.944], [8.708, 7.909, 12.44], [6.665, 4.502, 8.78], [4.261, 7.969, 11.444], [1.775, 2.915, 9.21], [0.81, 10.486, 6.094], [1.064, 1.061, 13.417], [8.231, 9.89, 6.227], [3.27, 5.06, 11.238], [8.401, 6.767, 13.582], [5.628, 1.468, 15.409], [2.071, 0.966, 12.184], [0.596, 0.721, 8.48], [8.959, 4.123, 11.929], [2.196, 4.762, 15.078], [3.448, 6.298, 5.619], [4.139, 8.991, 5.329], [7.469, 6.712, 10.457], [3.222, 0.199, 11.393], [8.401, 4.424, 10.427], [2.056, 1.378, 8.798], [4.414, 4.343, 10.31], [9.209, 8.544, 9.78], [8.428, 7.288, 16.635], [8.459, 5.31, 12.918], [7.218, 0.707, 12.361], [0.377, 5.043, 10.302], [4.678, 0.843, 11.821], [1.498, 8.148, 5.199], [10.365, 4.466, 8.787], [8.567, 1.253, 13.244], [6.758, 9.815, 5.568], [2.825, 8.132, 7.41], [5.661, 3.546, 9.647], [8.307, 6.558, 8.08], [2.994, 7.885, 5.802], [4.294, 7.985, 9.821], [2.937, 0.527, 9.834], [5.991, 1.748, 12.021], [8.932, 0.849, 6.619], [10.127, 6.434, 10.672], [9.318, 9.075, 5.301], [3.603, 5.219, 6.88], [0.397, 2.699, 6.871], [4.455, 2.186, 7.266], [5.073, 0.924, 6.429], [6.389, 2.738, 10.848], [1.965, 5.341, 10.307], [5.297, 2.321, 8.665], [10.45, 8.149, 7.409], [1.056, 3.74, 7.98], [5.586, 8.383, 12.186], [9.045, 8.014, 8.238], [8.076, 9.159, 7.66], [1.977, 5.741, 24.715], [5.306, 1.674, 20.736], [8.972, 5.741, 24.711], [9.174, 7.372, 18.578], [8.934, 4.58, 21.08], [5.713, 3.233, 19.523], [0.289, 7.255, 16.889], [7.139, 0.535, 20.66], [8.966, 2.931, 24.771], [1.971, 0.49, 24.721], [0.224, 1.782, 24.349], [0.228, 0.529, 22.765], [8.923, 3.496, 18.92], [8.979, 9.62, 23.251], [8.977, 0.492, 24.722], [0.223, 3.255, 22.962], [3.725, 7.031, 24.347], [4.076, 10.032, 18.863], [7.138, 4.616, 18.898], [5.474, 8.18, 24.774], [7.261, 5.913, 20.635], [5.47, 0.49, 24.707], [3.854, 5.786, 20.529], [7.232, 0.523, 22.765], [1.975, 4.368, 23.244], [8.872, 7.098, 20.59], [2.053, 5.011, 21.095], [1.91, 5.498, 18.32], [5.009, 0.428, 17.252], [5.561, 7.045, 20.88], [8.97, 4.366, 23.245], [7.21, 5.777, 22.765], [0.231, 5.616, 20.482], [3.656, 0.454, 20.656], [3.657, 2.704, 14.586], [5.468, 4.37, 23.248], [1.977, 2.933, 24.772], [9.704, 5.397, 18.681], [1.975, 8.183, 24.773], [2.533, 2.055, 20.166], [0.651, 7.56, 19.699], [5.467, 9.685, 21.105], [7.229, 8.501, 22.962], [6.71, 10.252, 18.843], [5.47, 5.738, 24.726], [8.87, 9.963, 21.107], [3.712, 0.521, 22.76], [4.344, 4.634, 19.004], [5.475, 9.612, 23.244], [5.467, 2.931, 24.772], [3.631, 7.483, 19.344], [3.726, 8.497, 22.954], [6.188, 9.542, 16.398], [3.72, 1.781, 24.341], [2.416, 7.223, 17.682], [3.722, 3.245, 22.946], [5.541, 4.531, 21.153], [7.224, 7.03, 24.349], [0.228, 8.501, 22.952], [0.229, 5.778, 22.76], [7.217, 3.251, 22.952], [0.147, 9.546, 20.285], [0.227, 7.034, 24.343], [1.976, 9.619, 23.246], [3.729, 5.774, 22.763], [5.461, 8.478, 19.46], [2.043, 9.761, 21.088], [6.982, 7.279, 18.733], [7.22, 1.784, 24.343], [8.98, 8.181, 24.774], [5.015, 2.303, 17.902], [8.87, 2.326, 17.428], [0.319, 3.249, 19.811], [1.271, 2.15, 19.267], [8.564, 2.798, 12.744], [4.068, 6.513, 16.812], [5.206, 2.766, 14.754], [2.772, 9.904, 15.35], [3.905, 9.599, 14.396], [9.738, 6.79, 14.585], [3.763, 6.468, 11.844], [9.742, 7.681, 15.858], [6.244, 6.21, 16.5], [9.682, 9.135, 15.528], [9.583, 9.323, 18.542], [1.54, -0.001, 14.575], [8.457, 0.165, 16.924], [0.505, 0.826, 19.385], [3.217, 0.484, 16.361], [5.556, 4.042, 15.511], [8.122, 0.747, 14.676], [2.306, 8.714, 16.163], [7.657, 2.282, 19.951], [6.214, 9.477, 14.024], [3.136, 4.031, 17.06], [5.788, 2.779, 13.309]]}, "notes_on_the_results": {"known_limit": "Where our DFT code holds a lanthanide's 4f shell in the core, it uses pslibrary's PAW files with an added f projector. That projector was set by agreement with VASP, so a repeat in VASP isn't wholly independent. "}, "run_times": ["melt and quench of 2 cells with the learned potential PET-MAD, 64 runs (168 atoms): 2,090 to 5,038 s each on 4 vCPUs (AMD EPYC, Intel Xeon).", "r²SCAN relaxation in our DFT code, 128 runs (168 atoms): 156 to 801 s each on 16 vCPUs (AMD EPYC, Intel Xeon).", "HSE06 single point in our DFT code, 4 runs (168 atoms): 459 to 855 s each on 16 vCPUs (AMD EPYC, Intel Xeon)."]}